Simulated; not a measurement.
{"formula": "Bi3InMo2O12", "space_group": "C2/c", "property": "point defect", "of": {"defect": "V on In's site"}, "method": {"name": "HSE06 supercell at one k-point, with the atoms held where r²SCAN left them after a search in PBEsol, and corrected for its size", "program": "VASP 6.6.1, with our DFT code for the band gap and the permittivities, and pydefect 0.10.1 for the correction", "known_error": "Twelve levels of V to Ni in five semiconductors, none an oxide or halide, lay 0.2 eV too near the valence band on average and up to 0.75."}, "notes": ["Charges from +2 to −2 were calculated, in a supercell of 72 atoms whose images lie 10.6 Å apart. There, at one mean-value k-point, away from Γ, VASP relaxed 27 defect structures with PBEsol, and then, with r²SCAN, the best at each charge that the defect held. A relaxation stops, often at its first step in the second functional, once it is predicted to gain under 4 meV more in the first or 8 meV in the second, and that gain is counted. One that runs out of steps may have up to 50 meV left. The size correction (after Kumagai and Oba) uses a static permittivity of 21 to 27 by axis.", "Where V has a partly filled d or f shell, its levels are less sure, since its structures and spins come from semilocal functionals, and a hybrid too can misplace such a shell.", "Only the nearest neighbours are listed, so longer bonds may be left out.", "In such a compound of Bi and Mo, HSE06's gap may be too wide as well as too narrow, and the levels' depths err with it.", "The remaining notes are on the crystal's structure and ground state.", "With spin–orbit coupling a gap in r²SCAN is usually too narrow, so it needn't be nearer the real one than the gap without."], "caution": "Some of these results are doubtful; see the notes after them.", "structure": {"cell": {"a": 17.058, "b": 11.62, "c": 5.37, "beta": 104.87}, "sites": [["Bi", "4e", 0, 0.1601, 0.25], ["Bi", "8f", 0.1563, 0.3822, 0.4352], ["In", "4e", 0, 0.5937, 0.25], ["Mo", "8f", 0.1683, 0.1276, 0.9274], ["O", "8f", 0.0516, 0.2921, 0.5255], ["O", "8f", 0.0854, 0.477, 0.0869], ["O", "8f", 0.0957, 0.0428, 0.7197], ["O", "8f", 0.1159, 0.2146, 0.118], ["O", "8f", 0.2163, 0.2126, 0.7381], ["O", "8f", 0.2466, 0.045, 0.1326]], "relaxed_in": "r²SCAN", "starting_structure": "a guess, made by putting other elements into another crystal's structure, and relaxing or resizing it with learned potentials"}, "values": {"host_band_gap_eV": 3.96, "stable_charges": [2, 1, 0], "transition_levels": [{"charges": "+2/+1", "above_valence_band_eV": 1.65, "below_conduction_band_eV": 2.3}, {"charges": "+1/0", "above_valence_band_eV": 1.91, "below_conduction_band_eV": 2.04}]}, "ground_state": {"method": "r²SCAN", "program": "our DFT code", "energy_above_hull_meV_per_atom": 0, "magnetic_order": "none"}, "notes_on_the_results": {"notes": ["VASP then ran HSE06 on three of the defect's structures and on the perfect cell, with the atoms held. Those are the states that were stable in r²SCAN or might become so, with any other spin that lay lowest in PBEsol but that neither of the two could hold, and the hybrid hasn't tested any other charge. The valence-band top is the perfect cell's highest level, moved by r²SCAN's step from its k-point to the true top, and the gap of 4.0 eV is HSE06's by our DFT code. These values leave out spin–orbit coupling, which narrows the ground state's gap by 0.15 eV.", "As the Fermi level rises through the gap, the defect's charge goes from +2 to +1, then 0. (+2/+1) lies 1.65 eV above the valence-band top and 2.30 eV below the conduction-band bottom. (+1/0) lies 1.91 eV above the valence-band top and 2.04 eV below the conduction-band bottom. No negative state was found to be stable in the gap.", "Counting from the valence-band top, the study from r²SCAN's energies, in the same gap, has (+2/+1) at 2.09 eV; (+1/0) at 2.34 eV.", "At a charge of +2, it has 5 O at 1.72 to 2.21 Å, where In had 6 O at 2.13 to 2.32 Å (of which 1 O is now 2.91 Å away). At a charge of +1, with one unpaired electron and 88% of the atoms' spin on one V, it has 6 O at 1.89 to 2.24 Å, where In had 6 O at 2.13 to 2.32 Å. At a charge of 0, with two unpaired electrons and 95% of the atoms' spin on one V, it has 6 O at 2.01 to 2.22 Å, where In had 6 O at 2.13 to 2.32 Å.", "At a charge of +2, HSE06 leaves a force of 0.8 eV/Å, net of any in the perfect cell, on an atom, so that state might gain up to some tenths of an eV by relaxing.", "The remaining notes are on the crystal's structure and ground state.", "The ground state's band edges weren't searched for again with spin–orbit coupling, so its gap with that may be too wide.", "Without spin–orbit coupling, a wide gap in r²SCAN of an oxide of Bi is typically within about 10% of the measured edge of absorption."]}, "run_times": {"this_property": ["Our DFT code, r²SCAN single point (36 atoms, 24 k-points): 15 s on 4 vCPUs (AMD EPYC).", "Our DFT code, r²SCAN single point (36 atoms, 105 k-points): 13 s on 16 vCPUs (AMD EPYC).", "Our DFT code, HSE06 single point with band energies (36 atoms, 12 k-points, bands at 4 k-points): 4.5 min on 16 vCPUs (Intel Xeon).", "Our DFT code, r²SCAN single point with band energies (36 atoms, 45 k-points, bands at 4 k-points): 21 s on 16 vCPUs (Intel Xeon).", "Our DFT code, r²SCAN DFPT Γ-point phonons, permittivity and Born charges with their ground state (36 atoms, 24 k-points, further k-points of its own for the field's response): 4.0 min on 16 vCPUs (Intel Xeon).", "pydefect, finite-size charge corrections, 24 runs: 2 to 4 s each on 4 vCPUs, summing to 58 s.", "Its runs, timed or not, include those on the perfect crystal, and the semilocal search for the defect's structures."]}}